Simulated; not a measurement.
{"formula": "ZrHSeBr", "space_group": "R3m", "property": "spin–orbit splittings at the band edges", "method": {"name": "r²SCAN with spin–orbit coupling", "program": "dft", "known_error": "In our tests on 11 semiconductors with no atom heavier than tellurium, r²SCAN's split-off energies were typically 5% under the measured ones (in Carrier and Wei, arXiv:cond-mat/0403409), while its gaps are usually too narrow, and its spin splittings have had only one test against measurement (Sakano et al., arXiv:1205.3005)."}, "notes": ["The bands, and so the gap, were made self-consistent with spin–orbit coupling, with no atom moved.", "Coordinates of k are in the reciprocal axes of the conventional cell.", "The remaining notes are on the crystal's structure and ground state.", "The gap in r²SCAN+rVV10 is typically 20 to 30% too narrow, by our tests."], "values": {"r²SCAN_gap_without_the_coupling_eV": 2.02, "r²SCAN_gap_with_the_coupling_eV": 1.9, "valence_top_at": "near k = (0.09, 0, 1.28)", "conduction_bottom_at": "near k = (0.2, 0, 0.12)", "valence_spin_splitting_meV": 190, "conduction_spin_splitting_meV": 28}, "structure": {"cell": {"a": 3.594, "c": 20.467}, "sites": [["Zr", "3a", 0, 0, 0], ["H", "3a", 0, 0, 0.3373], ["Se", "3a", 0, 0, 0.5824], ["Br", "3a", 0, 0, 0.7605]], "relaxed_in": "r²SCAN+rVV10", "starting_structure": "a calculated one from the Alexandria database"}, "ground_state": {"method": "r²SCAN+rVV10", "program": "dft", "energy_above_hull_meV_per_atom": 0, "magnetic_order": "none"}, "notes_on_the_results": {"notes": ["Without the coupling, neither edge is a threefold level that lies clear of the other bands, so no split-off energy is given.", "Spins at the valence edge: the band's two branches lie 186 meV apart. The edge is a valley away from the k-points at which time reversal makes them meet, so it has no linear coefficient. Of such points the band comes nearest to the edge at the zone-boundary point k = (0, 0, 1.5), 327 meV lower, near which its branches part by 2αk, with α of 1.13 eV Å across [0 0 1] and next to nothing along it.", "Spins at the conduction edge: the band's two branches lie 28 meV apart. The edge is a valley away from the k-points at which time reversal makes them meet, so it has no linear coefficient. Of such points the band comes nearest to the edge at the zone-boundary point k = (0, 0, 1.5), 266 meV higher, near which its branches part by 2αk, with α of 0.21 eV Å across [0 0 1] and next to nothing along it."]}, "run_times": {"this_property": ["r²SCAN single point, 2 runs (4 atoms): 6 s (196 k-points) and 7 s (578 k-points) on 4 vCPUs.", "r²SCAN single point with band energies, 5 runs (4 atoms, 196 k-points): from 5 s (bands at 38 k-points) to 11 s (bands at 57 k-points) on 4 vCPUs, summing to 35 s.", "r²SCAN+SOC single point with band energies (4 atoms, 196 k-points, with a search for the band edges over many further k-points): 9 s on 16 vCPUs (Intel Xeon).", "Together these used 5.6 vCPU-minutes."]}}